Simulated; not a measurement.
{"formula": "ZrRu2Zn", "space_group": "P4/mmm", "property": "Mössbauer parameters", "of": {"nucleus": "99Ru"}, "method": {"name": "r²SCAN", "program": "dft", "known_error": "In our tests its isomer shifts missed 11 measured ones by 0.06 mm/s on average, of a range of 1.9."}, "notes": ["The parameters are for atoms at rest. Velocities are for the γ ray of 89.4 keV. The coupling is eQVzz, for the excited level's tabulated quadrupole moment Q of +231 mb (Stone, IAEA, INDC(NDS)-0833, 2021).", "The hyperfine field rests on the calculated magnetic order, leaves out its orbital and dipolar parts, which can be as large, and isn't given as a value. In our tests on two oxides, with parallel spins, it was 0.9 and 2.9 times the measured one.", "The isomer shift is against Ru metal, from the density at the nucleus by a straight line that is fitted to the measured shifts of 11 sites. Four of those are complex ions, which we calculated in salts of our own choice. We haven't compared this nucleus's calculated couplings with measured ones.", "The gradients are those of the magnetic state, whose order, uneven filling of the orbitals or slight distortion can give a site a gradient or an asymmetry that the structure's symmetry forbids."], "caution": "The crystal's structure or ground state is in some doubt; see the notes after the results.", "structure": {"cell": {"a": 4.315, "c": 3.273}, "sites": [["Zr", "1a", 0, 0, 0], ["Ru", "2e", 0, 0.5, 0.5], ["Zn", "1c", 0.5, 0.5, 0]], "relaxed_in": "r²SCAN", "starting_structure": "a calculated one from the Alexandria database"}, "values": {"sites": {"Ru": {"isomer_shift_mm_per_s": -0.31, "quadrupole_coupling_mm_per_s": -0.55, "Vzz_1e21_V_per_m2": -7.08, "asymmetry": 0.3, "Vzz_axis": "at right angles to c", "contact_hyperfine_field_T": null}}}, "ground_state": {"method": "r²SCAN", "program": "dft", "energy_above_hull_meV_per_atom": 81, "magnetic_order": "ferromagnetic"}, "notes_on_the_results": {"notes": ["At Ru the calculation gives a contact hyperfine field of −7.9 T, counted as positive along the crystal's net spin moment.", "By Löwdin's projections, Ru's d orbitals hold 7.60 electrons, and dxy + dx²−y² − (dxz + dyz)/2 − dz² is −0.07, with z along the axis of Vzz. These counts move charge from anions to cations, so they compare only between sites with like neighbours, and to about 0.03 electron. A positive imbalance makes Vzz more positive, but uneven p orbitals, which aren't counted, often outweigh it.", "The remaining notes are on the crystal's structure and ground state.", "DFT often gives a metal weak moments that the real one lacks, so this one's may not be real.", "The ground state leaves out spin–orbit coupling, which is strong on Ru, and can change or remove the moments, and with them the order and any gap."]}, "run_times": {"this_property": ["r²SCAN single point with electric field gradients, 2 runs (4 atoms, spin-polarised): 58 s (6,400 k-points) and 70 s (16,456 k-points) on 16 vCPUs (Intel Xeon).", "r²SCAN single point (4 atoms, 3,380 k-points, spin-polarised): 1.8 min on 4 vCPUs (Intel Xeon).", "Together these used 41 vCPU-minutes."]}}